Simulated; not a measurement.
{"formula": "AgAl7", "space_group": "Fmmm", "property": "orbital make-up of the electronic states", "method": {"name": "r²SCAN, with Löwdin's projections of the states", "program": "our DFT code", "known_error": "In our tests on 61 crystals, our DFT code and VASP agreed within 0.05 eV on a centre and 1 point on a share nine times in ten, but another choice of orbitals often changes a share by 10 to 60% of itself, and typically moves a centre by 0.1 eV, or by 0.3 for an early metal's d and 0.7 for a metal's p."}, "notes": ["Our DFT code projects the states on free atoms' orbitals, made orthogonal by Löwdin's method, and our own script averages over energy, so counts and shares are approximate.", "A shell's centre is the mean energy of the middle 80% of its filled states, over all its element's atoms, and its marks are the means around their 10% and 90% points. Its count includes its share of the bonds, so a formally empty shell has one too.", "Energies are from the Fermi level, and states are counted down to −12 eV, or −17 for Al 3p. A shell may have gaps between its marks, so its centre is a mean and needn't be a level. Weight in a distant band can pull a mark far out, and the centre too.", "Densities of states are of both spins, and are converged to about 5%, except beside narrow peaks and in dips. Those at the Fermi level are averaged over about 0.1 eV, so beside a steep edge they take in its tail.", "The rest of the states lies in shells that aren't named, such as most elements' outer s, or in no orbital, as between the atoms. Most metals' empty p shells aren't projected on, so their neighbours' counts and shares take in part of that weight."], "caution": "The crystal's structure or ground state is in some doubt; see the notes after the results.", "values": {"filled_shells": {"Ag 4d": {"electrons_per_atom": 9.7, "centre_eV": -6.07, "lower_mark_eV": -6.9, "upper_mark_eV": -4.4}, "Al 3p": {"electrons_per_atom": 2.1, "centre_eV": -4.48, "lower_mark_eV": -8.9, "upper_mark_eV": -0.8}}, "states_at_the_fermi_level_per_eV_per_atom": 0.36, "mean_states_per_eV_per_atom_in_ranges_from_the_fermi_level": {"−1.5 to 0 eV": 0.35, "−0.3 to 0 eV": 0.37, "0 to 0.3 eV": 0.33, "0 to 1.5 eV": 0.37}, "shares_at_the_fermi_level_percent": {"Al 3p": 61, "Ag 4d": 3, "the rest": 36}, "states_at_the_fermi_level_per_eV_per_atom_of_its_element": {"Ag 4d": 0.088, "Al 3p": 0.25}}, "structure": {"cell": {"a": 5.663, "b": 8.118, "c": 11.281}, "sites": [["Ag", "4a", 0, 0, 0], ["Al", "4b", 0, 0, 0.5], ["Al", "8i", 0, 0, 0.2512], ["Al", "16j", 0.25, 0.25, 0.1264]], "relaxed_in": "r²SCAN", "starting_structure": "a calculated one from the Alexandria database"}, "ground_state": {"method": "r²SCAN", "program": "our DFT code", "energy_above_hull_meV_per_atom": 43, "magnetic_order": "none"}, "notes_on_the_results": {"notes": ["Within 1.5 eV of the Fermi level the density of states, per eV and atom and averaged over about 0.1 eV, is highest (0.41) at +1.05 eV. Within 1.5 eV of the Fermi level it is lowest (0.32) at −1.20 eV.", "The remaining notes are on the crystal's structure and ground state.", "Another structure of this formula, one from Alexandria in space group R-3m, lies 35 meV per atom below the crystal."]}, "run_times": {"this_property": ["Our DFT code, r²SCAN single point with density of states (8 atoms, 8×8×8 k-mesh, 15×15×15 k-mesh for the density of states): 7 s on 16 vCPUs (AMD EPYC)."]}}